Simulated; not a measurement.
{"formula": "Ba2HoCu3O6", "space_group": "P4/mmm", "property": "Bader charges", "method": {"name": "r²SCAN+U (U = 3 eV on Cu), with Bader's analysis of the density", "program": "our DFT code", "known_error": "In our tests on ten compounds of lanthanides with 4f in the core, our DFT code's charge on the lanthanide was 0.03 to 0.08 e higher than VASP's, and no other element's differed by more."}, "notes": ["Sites are numbered by element in the order of the structure's list, and are given only where an element's atoms differ by 0.05 e or more.", "A Bader charge is not an oxidation state: in a salt it's usually smaller, and in an alloy it also counts how the atoms share the space.", "Our own script averages the atoms' charges, and gives any maximum of the density on a bond between two like atoms of a non-metal or metalloid to those atoms.", "The remaining notes are on the crystal's structure and ground state.", "Ho is calculated as trivalent, with its 4f electrons held in the core, so their moment and levels are left out. Its PAW file is pslibrary's, regenerated with an added f projector that was set by agreement with VASP.", "In our tests on ten oxides and oxychlorides of divalent Cu, the gap in r²SCAN with a U missed measured ones by 0.4 eV on average, and was from 1.0 too narrow to 0.4 too wide.", "r²SCAN+U can choose the wrong magnetic order, or give one to a crystal that really has none."], "structure": {"cell": {"a": 3.846, "c": 11.858}, "sites": [["Ba", "2g", 0, 0, 0.3048], ["Ho", "1a", 0, 0, 0], ["Cu", "1d", 0.5, 0.5, 0.5], ["Cu", "2h", 0.5, 0.5, 0.1364], ["O", "2h", 0.5, 0.5, 0.3472], ["O", "4i", 0, 0.5, 0.119]], "relaxed_in": "r²SCAN+U (U = 3 eV on Cu)", "starting_structure": "a calculated one from the Materials Project"}, "values": {"mean_charges_e": {"Ba": 1.53, "Ho": 2.2, "Cu": 0.86, "O": -1.31}, "charges_of_unlike_sites_e": {"Cu1": 0.38, "Cu2": 1.1}, "mean_basin_volumes_Å3": {"Ba": 23.6, "Ho": 12.3, "Cu": 13.7, "O": 12.5}}, "ground_state": {"method": "r²SCAN+U", "program": "our DFT code", "energy_above_hull_meV_per_atom": 0, "magnetic_order_without_4f_moments": "antiferromagnetic"}, "run_times": {"this_property": ["Our DFT code, r²SCAN+U single point with Bader charges (24 atoms, 100 k-points, spin-polarised): 27 s on 16 vCPUs (AMD EPYC)."]}}